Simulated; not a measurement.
{"material": "amorphous Al₅₂B₄₈ oxynitride with 49% N", "family": "silicate glasses and oxynitrides", "design": {"base": "Al", "second": "B", "second_percent": 48, "third": null, "third_percent": 0, "fourth": null, "fourth_percent": 0, "nitrogen": 49}, "nominal_atomic_percent": {"Al": 23.58, "B": 21.77, "N": 26.78, "O": 27.87}, "method": "The learned potential PET-MAD-S 1.6 cooled 6 melts of about 97 atoms (starting temperature 3400 to 4000 K) at 95 to 110 K/ps, with its pressure corrected to DFT's, to 45% of their starting temperature, and then to 300 K in a few ps. r²SCAN+rVV10 then relaxed each glass's atoms and volume at 0 K. Springs kept the hot anions from pairing. So fast a quench leaves more disorder than a real glass has, and the composition may really crystallise or unmix. VASP then calculated the cells in r²SCAN+rVV10 at one k-point, without spin. A cell counts as relaxed if no force is over 0.15 eV/Å. A learned potential proposes how the ions follow a strain or a field, and directions in which it slides are pinned. That can leave one cell's modulus a fifth too high. The moduli are Voigt's averages, an upper bound. Neighbours are counted within 1.32 times the cation's usual distance to its three nearest anions, and their means are over the cations. The mean bond length averages each kind of bond's median. The formation energy is from the elements' crystals and molecules, whose runs had their own cutoff and k-meshes, with no correction. The electrons' responses are plain r²SCAN's. The spectrum is of independent electrons on a finer mesh, with the empty bands raised by HSE06's shift. Tauc's line is fitted where α is 30,000 to 200,000 per cm, and no gap is given where it ends well below the cells' lowest transitions. The index is at 633 nm, from ε∞ in a finite field, with that spectrum's dispersion.", "check_against_measurements": {"summary": "Against measurements on dense films and bulk glasses of oxides and oxynitrides, this method's mean error, and its root-mean-square error in a change, were: density 1% low and 5% (45 cases); Young's modulus 18% low and 21% (29 cases); index 1% high and 3% (34 cases); dielectric constant κ 3% low and 37% (76 cases); Tauc gap 13% low and 23% (31 cases, and 1 with no value). Over amorphous materials of all sorts, they were 1% high and 2% for 50 bond lengths, and 1% high and 13% for 53 coordination numbers. No formation energy or thermal conductivity was compared.", "properties": {"density": {"bar": "met", "least_change_taken_as_resolved": "12%"}, "Young's modulus": {"bar": "missed, with an error in a change of 21% (23% among films), against a bar of 11% and 64% for predicting no change", "least_change_taken_as_resolved": "26%"}, "refractive index": {"bar": "missed, with an error in a change of 4.1% among films, against a bar of 3.5% and 19% for predicting no change", "least_change_taken_as_resolved": "7%"}, "dielectric constant κ": {"bar": "missed, with an error in a change of 37% (45% among films), against a bar of 15% and 90% for predicting no change", "least_change_taken_as_resolved": "45%"}, "Tauc gap": {"bar": "missed, with an error in a change of 23%, against a bar of 9% and 39% for predicting no change", "least_change_taken_as_resolved": "26%"}, "mean bond length": {"bar": "missed, with an error in a change of 2.7% among films, against a bar of 2% and 22% for predicting no change", "least_change_taken_as_resolved": "4%"}, "mean coordination number": {"bar": "missed, with an error in a change of 13% (15% among films), against a bar of 10% and 69% for predicting no change", "least_change_taken_as_resolved": "17%"}}}, "density_g_per_cm3": {"mean": 2.656, "standard_error": 0.018, "cells": 6}, "youngs_modulus_gpa": {"mean": 138.691, "standard_error": 4.243, "cells": 6}, "refractive_index": {"mean": 1.81, "standard_error": 0.005, "cells": 4}, "static_dielectric_constant": {"mean": 7.571, "standard_error": 0.272, "cells": 4}, "tauc_gap_ev": {"mean": 4.641, "standard_error": 0.076, "cells": 4}, "mean_coordination": {"mean": 3.693, "standard_error": 0.014, "cells": 6}, "mean_bond_length_angstrom": {"mean": 1.683, "standard_error": 0.004, "cells": 6}, "formation_energy_ev_per_atom": {"mean": -1.976, "standard_error": 0.007, "cells": 6}, "reuss_lower_bound_on_youngs_modulus_gpa": 122.825, "neighbours": {"Al": {"N": {"number": 1.971, "median_distance_angstrom": 1.882}, "O": {"number": 2.314, "median_distance_angstrom": 1.81}}, "B": {"N": {"number": 2.047, "median_distance_angstrom": 1.455}, "O": {"number": 1.008, "median_distance_angstrom": 1.411}}, "N": {"Al": {"number": 1.731, "median_distance_angstrom": 1.882}, "B": {"number": 1.667, "median_distance_angstrom": 1.455}}, "O": {"Al": {"number": 1.957, "median_distance_angstrom": 1.81}, "B": {"number": 0.79, "median_distance_angstrom": 1.411}}}, "spectrum": {"note": "Near and below the gap it includes the defect states that so fast a quench leaves.", "photon_energy_ev": [3.6, 4.1, 4.6, 5.1, 5.6, 6.1, 6.6, 7.1, 7.6], "epsilon_2": [0.0, 0.0, 0.015, 0.091, 0.352, 0.846, 1.175, 1.519, 2.023]}, "notes_on_the_results": {"remarks": ["HSE06's highest filled and lowest empty levels at Γ, which may be a defect's, lie 4.38, 4.57, 4.45, 4.91 eV apart in the cells. It puts the six levels on each side of the gap 0.92 eV further apart, on average, than r²SCAN does.", "Tauc's line is fitted to the cells' mean r²SCAN spectrum of independent electrons, raised by that much, where α is 30,000 to 200,000 cm⁻¹. α first reaches 10,000 cm⁻¹ at 5.10 eV and 100,000 cm⁻¹ at 6.00 eV.", "The cells' own indices are 1.807, 1.812, 1.798, 1.822, and those cells' mean density is 2.678 g/cm³."]}, "run_times": ["melt and quench on the learned potential PET-MAD-S 1.6 (with VASP's single points, to correct its pressure), 6 runs (97 atoms): 5,882 to 7,537 s each on 4 vCPUs (AMD EPYC).", "r²SCAN+rVV10 relaxation in VASP, 6 runs (97 atoms): 179 to 412 s each on 16 vCPUs (AMD EPYC, Intel Xeon).", "r²SCAN response to a field in VASP, 4 runs (97 atoms): 398 to 866 s each on 16 vCPUs (AMD EPYC, Intel Xeon).", "r²SCAN+rVV10 force constants in VASP, 4 runs (97 atoms): 290 to 599 s each on 16 vCPUs (AMD EPYC, Intel Xeon).", "r²SCAN+rVV10 elastic constants in VASP, 6 runs (97 atoms): 483 to 672 s each on 16 vCPUs (AMD EPYC, Intel Xeon).", "HSE06 levels in VASP, 4 runs (97 atoms): 75 to 105 s each on 16 vCPUs (AMD EPYC, Intel Xeon).", "r²SCAN optical spectrum in VASP, 4 runs (97 atoms): 196 to 360 s each on 16 vCPUs (AMD EPYC, Intel Xeon)."]}